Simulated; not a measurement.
{"formula": "Sc5Ni2Sb", "space_group": "I4/mcm", "property": "magnetic ground state among collinear orders", "method": {"name": "r²SCAN", "program": "dft", "known_error": "On metals with no moment on V to Ni or in an f shell in our tests, it told rightly whether a magnet has a net moment or is an antiferromagnet in 4 of 7, gave moments to 7 of 18 that have no magnetic order, and made weak magnets' moments several times too large. Its competing phases and elements may have used any of our builds. Put on one zero, their energies agreed within 0.13 meV per atom in nine of ten, but about one magnetic run in fifty ended in another state."}, "notes": ["The moments are spins alone, and a site's is that within a sphere whose radius is about 0.4 of its atom's shortest bond.", "A label such as Sc1 counts that element's sites, in the structure's order.", "The values with spin–orbit coupling rest on a further run, with no atom moved and the spins started along c. All the others leave it out.", "The polarisation is averaged over about 0.1 eV."], "caution": "Some of these results are doubtful; see the notes after them.", "structure": {"cell": {"a": 7.128, "c": 12.485}, "sites": [["Sc", "4c", 0, 0, 0], ["Sc", "16l", 0.1556, 0.6556, 0.137], ["Ni", "8h", 0.3683, 0.8683, 0], ["Sb", "4a", 0, 0, 0.25]], "relaxed_in": "r²SCAN", "starting_structure": "a calculated one, made by putting other elements into a structure from the Materials Project or the Crystallography Open Database and relaxing it with the learned potential PET-OMat"}, "values": {"magnetic_order": "ferromagnetic", "kind_of_order_is_decided_in_this_method": false, "net_moment_μB_per_formula_unit": 0.37, "magnetisation_T": 0.027, "site_moments_μB": {"Sc1": 0.09}, "spin_polarisation_at_fermi_level_percent": 19, "with_spin_orbit": {"net_spin_moment_μB_per_formula_unit": 0.29}, "without_it_on_the_same_k_points": {"net_spin_moment_μB_per_formula_unit": 0.29}, "list_of_orders": [{"order": "parallel spins", "energy_meV_per_magnetic_atom": 0}, {"order": "no moments", "energy_meV_per_magnetic_atom": 2.5}]}, "ground_state": {"method": "r²SCAN", "program": "dft", "energy_above_hull_meV_per_atom": 15}, "notes_on_the_results": {"notes": ["By their coarse meshes of k-points, the list's energies can be several meV off.", "The magnetic order is undecided, since the lowest states are too close to rank with confidence. One of them has no moments, and the values are for another. DFT often gives a metal weak moments that the real one lacks, so this one's may not be real.", "This is the lowest state found from eight collinear starts. The list's distances and energies, per magnetic atom, are from rougher runs with fewer k-points, on the structure relaxed from parallel spins. With the full k-points, and relaxed only where that promised a gain, the best other state lies 3.1 meV per magnetic atom higher. Most of the moment lies outside the spheres of the atoms that count as magnetic, so these energies aren't couplings between those atoms' spins. The atoms that count as magnetic here are 1/5 of the Sc."]}}